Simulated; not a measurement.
{"formula": "Ta2AlC", "space_group": "P6_3/mmc", "property": "Bader charges", "method": {"name": "r²SCAN, with Bader's analysis of the density", "program": "our DFT code", "known_error": "In our tests on over 100 crystals, our DFT code's and VASP's mean charges of an element differed by 0.01 e in the median, and by about 0.3 e at most, in perchlorates, where our DFT code's match a calculation with all the electrons."}, "notes": ["A Bader charge is not an oxidation state: in a salt it's usually smaller, and in an alloy it also counts how the atoms share the space.", "Our own script averages the atoms' charges, and gives any maximum of the density on a bond between two like atoms of a non-metal or metalloid to those atoms.", "Electrons between the atoms, as in an electride, count as an atom's unless the density has a maximum there.", "The values leave out spin–orbit coupling."], "structure": {"cell": {"a": 3.075, "c": 13.931}, "sites": [["Ta", "4f", "1/3", "2/3", 0.5904], ["Al", "2c", "1/3", "2/3", 0.25], ["C", "2a", 0, 0, 0]], "relaxed_in": "r²SCAN", "starting_structure": "a calculated one from the Materials Project"}, "values": {"mean_charges_e": {"Ta": 1.03, "Al": -0.09, "C": -1.97}, "mean_basin_volumes_Å3": {"Ta": 15.0, "Al": 16.2, "C": 10.8}}, "ground_state": {"method": "r²SCAN", "program": "our DFT code", "energy_above_hull_meV_per_atom": 5, "magnetic_order": "none"}, "run_times": {"this_property": ["Our DFT code, r²SCAN single point with Bader charges (8 atoms, 1,024 k-points): 21 s on 4 vCPUs (AMD EPYC)."]}}